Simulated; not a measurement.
{"formula": "Ba6SnNb4O18", "space_group": "R-3m", "property": "point defect", "of": {"defect": "Ba vacancy", "site": ["Ba", "6c", 0, 0, 0.3614]}, "method": {"name": "HSE06 supercell at one k-point, with the atoms held where r²SCAN left them after a search in PBEsol, and corrected for its size", "program": "VASP 6.6.1, with our DFT code for the band gap and the permittivities, and pydefect 0.10.1 for the correction"}, "notes": ["Only the nearest neighbours are listed, so longer bonds may be left out.", "In such a compound of Nb, HSE06's gap may be too wide as well as too narrow, and the levels' depths err with it.", "The remaining notes are on the crystal's structure and ground state.", "In a wide-gap oxide of Ti, V, Nb, Ta, Mo or W, the gap in r²SCAN is typically 0 to 15% below the measured edge of absorption, by our tests."], "caution": "Some of these results are doubtful; see the notes after them.", "values": {"host_band_gap_eV": 4.76, "stable_charges": [2, -2], "further_charges_may_be_stable": true, "transition_levels": [{"charges": "+2/-2", "above_valence_band_eV": 0.85, "below_conduction_band_eV": 3.92}]}, "structure": {"cell": {"a": 5.816, "c": 42.607}, "sites": [["Ba", "6c", 0, 0, 0.086], ["Ba", "6c", 0, 0, 0.1864], ["Ba", "6c", 0, 0, 0.3614], ["Sn", "3a", 0, 0, 0], ["Nb", "6c", 0, 0, 0.2762], ["Nb", "6c", 0, 0, 0.4492], ["O", "18h", 0.1635, 0.8365, 0.6944], ["O", "18h", 0.1636, 0.8364, 0.2521], ["O", "18h", 0.1634, 0.8366, 0.5313]], "relaxed_in": "r²SCAN", "starting_structure": "a calculated one from the Materials Cloud three-dimensional crystals database, as copied in the data set Massive Atomic Diversity"}, "ground_state": {"method": "r²SCAN", "program": "our DFT code", "energy_above_hull_meV_per_atom": 0, "magnetic_order": "none"}, "notes_on_the_results": {"notes": ["Charges from +2 to −2 were calculated, in a supercell of 87 atoms whose images lie 10.1 Å apart. There, at one mean-value k-point, away from Γ, VASP relaxed 35 defect structures with PBEsol, and then, with r²SCAN, the best at each charge that the defect held. A relaxation stops, often at its first step in the second functional, once it is predicted to gain under 4 meV more in the first or 8 meV in the second, and that gain is counted. One that runs out of steps may have up to 50 meV left. The size correction (after Kumagai and Oba) uses a static permittivity of 20 to 37 by axis. Of three sites it is on the one that is lowest at a charge of −2, by 0.14 and 0.37 eV in PBEsol. Its other charges were started only there, and on another site its levels may differ.", "VASP then ran HSE06 on five of the defect's structures and on the perfect cell, with the atoms held. Those are the states that were stable in r²SCAN or might become so, and the hybrid hasn't tested any other charge. The valence-band top is the perfect cell's highest level, moved by r²SCAN's step from its k-point to the true top, and the gap of 4.8 eV is HSE06's by our DFT code. These values leave out spin–orbit coupling, which narrows the ground state's gap by 0.02 eV.", "As the Fermi level rises through the gap, the defect's charge goes from +2 to −2. (+2/−2) lies 0.85 eV above the valence-band top and 3.92 eV below the conduction-band bottom. It takes more than one electron at once (negative U), and there the charge +1 lies 1.36 eV higher, 0 lies 0.29 eV higher and −1 lies 0.25 eV higher.", "Counting from the valence-band top, the study from r²SCAN's energies, in the same gap, has (+2/−2) at 0.73 eV.", "At a charge of −2, its 12 nearest O (at first 2.84 to 2.91 Å away) move about 0.1 Å outwards. At a charge of +2, one O atom nearby moves 2.3 Å towards the site, and then has 2 Nb at 1.91 to 2.18 Å and 2 Ba at 2.61 to 2.77 Å, while 3 other O atoms move 1.5 to 1.7 Å, and 4 atoms have between them formed 2 O–O bonds of 1.49 Å.", "At a charge of +2, HSE06 leaves a force of 1.1 eV/Å, net of any in the perfect cell, on an atom, so that state might gain up to some tenths of an eV by relaxing.", "At a charge of +2 at least one starting structure didn't settle, or rearranged the whole cell, and is left out. At a charge of 0 or above, the vacancy's holes can bond the anions around it in many ways. So further starting structures brought those anions together, or moved one towards the empty site. The most promising new structures, if any, were also relaxed in r²SCAN, and count where it finds them clearly lower. A still lower one isn't ruled out.", "The study in r²SCAN has these doubts, which the hybrid hasn't tested. With the Fermi level at the conduction-band bottom, Sn on Ba's site and a distant vacancy of Sn together cost 2.4 eV less, so there this vacancy may turn into such a pair."], "on_the_method": {"known_error": "This sort of defect wasn't checked systematically, but donors' levels deeper than 0.1 eV were 0.3 eV from measured ones on average, and anion vacancies' 0.5 eV."}}, "run_times": {"this_property": ["Our DFT code, r²SCAN single point (29 atoms, 32 k-points): 14 s on 4 vCPUs (AMD EPYC).", "Our DFT code, HSE06 single point with band energies (29 atoms, 16 k-points, bands at 5 k-points): 3.0 min on 16 vCPUs (AMD EPYC).", "Our DFT code, r²SCAN single point with band energies (29 atoms, 50 k-points, bands at 4 k-points): 18 s on 4 vCPUs (AMD EPYC).", "Our DFT code, r²SCAN DFPT Γ-point phonons, permittivity and Born charges with their ground state (29 atoms, 32 k-points, further k-points of its own for the field's response): 1.8 min on 16 vCPUs (AMD EPYC).", "pydefect, finite-size charge corrections, 37 runs: 2 to 8 s each on 4 vCPUs (AMD EPYC), summing to 2.0 min.", "Its runs, timed or not, include those on the perfect crystal, and the semilocal search for the defect's structures."]}}